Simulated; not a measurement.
{"formula": "Co2Ga", "space_group": "I4/mmm", "property": "optical response and colour of a metal", "method": {"name": "r²SCAN", "program": "dft", "known_error": "In our tests on 21 metals, its reflectance near 633 nm missed the measured one by 4 percentage points in the median, but by 19 to 28 in copper, TiN and AuAl₂, and in an earlier test by 38 in VN."}, "notes": ["The spectrum is that of independent particles, without local fields or spin–orbit coupling. The free electrons' damping isn't calculated, but taken as 0.1 eV. The transitions between bands are smeared by 0.1 eV, and their lifetimes, which would smooth peaks and dips, are left out.", "A reflectance is a flat surface's at normal incidence, and the colour is that of its mirror reflection in daylight. They and ε are means over polarisations. The film is free-standing and has that mean ε, and the sunlight is AM1.5G. The sphere is far smaller than the wavelength, and a value for a range is a mean over photon energy.", "These are the figures of the magnetic order that is given, and can change much with that order. The plasma energy and colour can be far off if the moments are false.", "The lowest plasmon is taken as the first energy at which ε₁ rises through zero with an ε₂ under 2, or under 5 if that zero is sharp. The strongest peak of energy loss can lie far higher. Over 8 eV ε₁ often grazes zero, so the plasmon can be many eV wide, and another zero could have counted. Its energy hasn't been tested against measurement.", "The remaining notes are on the crystal's structure and ground state.", "r²SCAN puts the magnetic metals Cr, Fe and Co too low in energy beside many of their compounds, so one that has been made can seem unstable, most of all where that element is among its competing phases.", "r²SCAN can give a metal moments that are too large, or that the real one lacks, and can choose the wrong order."], "structure": {"cell": {"a": 2.902, "c": 8.36}, "sites": [["Co", "4e", 0, 0, 0.3259], ["Ga", "2a", 0, 0, 0]], "relaxed_in": "r²SCAN", "starting_structure": "a calculated one from the Alexandria database"}, "values": {"unscreened_plasma_energy_of_free_electrons_eV": 6.79, "polarisation_of_plasmon_and_onset": "none, as they are those of the mean ε", "lowest_plasmon_eV": 16.8, "interband_onset_eV": null, "reflectance_percent": {"450 nm": 43, "550 nm": 52, "633 nm": 59, "650 nm": 58}, "permittivity_at_633_nm": {"ε1": -6.3, "ε2": 15}, "interband_ε2": {"0.5 eV": 36, "0.75 eV": 21, "1 eV": 17, "1.25 eV": 17, "1.5 eV": 12, "2 eV": 13, "3 eV": 9.4, "5 eV": 6.8}, "plasmonic_quality_−ε1/ε2_at_633_nm": 0.43, "colour_CIELAB": {"L*": 78, "a*": 2, "b*": 10, "C*": 10}, "sunlight_absorbed_by_an_opaque_piece_percent": 36, "daylight_through_a_10_nm_film_percent": 34, "width_of_hyperbolic_range_eV": 0.0, "absorption_of_a_small_sphere_in_water_um2_per_um3": {"400 to 700 nm": 22, "700 to 1350 nm": 6.2}, "mean_interband_ε2_from_800_to_2500_nm": 19}, "ground_state": {"method": "r²SCAN", "program": "dft", "energy_above_hull_meV_per_atom": 59, "magnetic_order": "ferromagnetic"}, "notes_on_the_results": {"notes": ["The mean ε₁ first rises through zero at 2.83 eV, but with an ε₂ of 9.3 that is too damped to count as a plasmon. The lowest zero that is sharp, or has little loss, is the plasmon at 16.80 eV.", "Up to 8 eV, the mean ε₂ of the transitions between bands has a local peak of 11 at 6.2 eV. It is already over 1 at 0.3 eV, the lowest energy that is looked at, so no onset is given. A clear window, in which it stays under 1 just above the plasmon, is looked for only where the plasmon lies under 5 eV.", "At 633 nm, by axis, ε is −8.9 + 15i across c and −1.3 + 14i along c. Depending on the polarisation, it reflects 63% across c and 50% along c, a contrast of 13 points.", "The absorption of a small sphere of it in water has no strong, clear peak between 0.5 and 5 eV. The sphere's plasmon needs ε₁ near −3.5 and a small ε₂.", "From 4.09 eV to 5.17 eV, ε₁ is negative for one polarisation and positive for another, and that is the widest of several such stretches. But to count as hyperbolic it has to be larger in size than ε₂ in both, and no such range is 0.05 eV wide. Within that stretch it comes nearest at 4.44 eV, where ε is 1.3 + 6.7i across c and −0.74 + 8.9i along c."]}, "run_times": {"this_property": ["r²SCAN single point with independent-particle optics (3 atoms, 6,561 k-points, 49 bands, k·p interpolation between the k-points, spin-polarised): 2.0 min on 4 vCPUs (AMD EPYC)."]}}